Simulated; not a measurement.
{"material": "amorphous SiO₂/largely crystalline HfO₂ with an oxide layer of 50% Be and 50% Zr", "family": "dipole layers between amorphous silica and largely crystalline hafnia", "design": {"dopant": "Zr", "codopant": "Be", "share": 50}, "added_cations_1e14_per_cm2": {"Be": 3.63, "Zr": 3.63}, "method": "Learned potentials made this structure. NEP89 quenched the two films, and PET-MAD relaxed them, and then, with every mass set to 25 u, melted the middle of the stack at 5000 K, held it at 3200 K for 4.5 ps, cooled it to 1400 K in 9 ps and then to 100 K, and relaxed it. r²SCAN at 500 eV (PAW, Γ point, dipole correction) then relaxed it for up to 12 steps, towards 0.12 eV/Å. Atoms tagged 0 stayed where the potentials put them, and those tagged 2 moved as one body. The undoped stacks' and crystalline oxides' values were calculated beforehand in the DFT code, with the same PAW files. A threshold shift is the vacuum step of a blank, which is the same stack with a layer of HfO₂, less this stack's.", "check_against_measurements": "This method missed its check: for six elements, differences between mean shifts were 0.32 V off, where 0.25 was allowed and predicting no change gives 0.44. That supports a large change's direction, and not its size. The other quantities are unchecked. No measured shift was compared for Be. No measured shift was compared for Zr.", "limits": "There is no silicon channel, gate metal or fixed charge, and the layer was put at the interface by hand. The potentials have no explicit long-range electrostatics. PET-MAD's energies favour large dipoles more than r²SCAN's do, so it probably exaggerates differences between layers. The slab's free faces can set its gap. The melt's height is fixed by an assumed volume for each oxide, which the added thickness mostly repeats.", "note": "This is one small glass. Its step scatters from glass to glass by 0.6 to 1.2 V, depending on the layer, so only the mean of many is a prediction. A state's shares are as the DFT code divides it among the atoms, and another division would give other shares.", "zero_of_the_shifts": "The blank only adds HfO₂ to HfO₂, which should shift nothing, yet its vacuum step lies 0.26 ± 0.05 V from that of the stack with no layer, for an unknown cause. So the zero of these shifts is unsure by about that much, and those from the blank were mostly more negative than the measured ones.", "threshold_shift_of_all_cells_V": {"mean": 0.034, "standard_error": 0.067, "cells": 128, "mean_from_the_stack_with_no_layer": 0.299}, "r2SCAN": {"vacuum_step_hafnia_less_silica_eV": -1.047, "slab_gap_eV": 4.115, "highest_filled_state_shares": {"O": 0.92, "Si": 0.0, "Hf": 0.02, "Be": 0.02, "Zr": 0.05}, "lowest_empty_state_shares": {"O": 0.37, "Si": 0.04, "Hf": 0.06, "Be": 0.01, "Zr": 0.53}, "threshold_shift_V": -0.598, "largest_force_left_eV_per_angstrom": 0.151, "dopants": {"Be": {"effective_coordination_number": 3.36, "oxygen_bond_angstrom": 1.584, "share_of_its_oxygens_on_Si": 0.07, "share_of_its_oxygens_on_Hf": 0.86}, "Zr": {"effective_coordination_number": 4.35, "oxygen_bond_angstrom": 2.029, "share_of_its_oxygens_on_Si": 0.24, "share_of_its_oxygens_on_Hf": 0.65}}, "Si_O_Si_bridges": 47, "oxygens_on_one_Si": 3, "O_O_bonds": 0}, "structure_from_the_learned_potentials": {"cell_angstrom": [10.5, 10.5, 28.0], "elements": "O Si Si O O Si Si O O Si O O Si O O O O O Si O O O O O O O O O Si O O Si O O O Si Si O O O Si O O O Si O O Si O O Si Si Si O Si O O O O Si O O Si Si Si O Si Si O O O O O O Hf O Hf Hf O O O O Hf Hf O Hf O O O O O O Hf Hf O O Hf Hf O O Hf O O Hf Hf O O O O Hf Hf O O Hf O O Hf O O O O O Hf O O Hf O Hf O Hf O O O O Hf O O O Hf O O O O Hf Be O Be O Be Zr O O Be Zr O O Zr O O O O O O Zr", "tags": "01110100000101101000111101010101000000001111011110100011100101011101100111221122212122111222121122112212222111121121112212121211122222121122112111111111111111111111", "positions_angstrom": [[0.079, 10.281, 7.455], [7.955, 2.973, 11.322], [7.502, 5.752, 10.601], [0.984, 3.51, 9.616], [1.404, 2.57, 7.252], [6.93, 3.508, 8.823], [5.028, 10.358, 6.82], [2.867, 2.865, 5.141], [10.083, 4.404, 7.475], [9.795, 4.608, 5.864], [2.537, 8.238, 8.224], [9.202, 5.692, 17.602], [1.362, 2.436, 5.63], [8.13, 9.884, 11.37], [5.181, 0.821, 10.808], [9.0, 10.304, 5.296], [10.434, 10.089, 12.249], [5.268, 10.115, 8.399], [1.043, 3.939, 8.051], [8.203, 4.44, 5.512], [8.69, 9.126, 8.935], [6.045, 6.159, 11.168], [1.502, 2.242, 12.165], [0.922, 8.958, 10.111], [4.459, 1.349, 6.516], [6.318, 8.75, 10.146], [0.972, 0.906, 5.24], [3.974, 9.232, 10.795], [0.024, 10.211, 5.818], [1.716, 4.727, 11.725], [4.045, 9.175, 6.287], [4.839, 2.649, 10.841], [6.815, 3.069, 7.296], [0.403, 8.743, 5.297], [2.076, 5.134, 7.657], [9.358, 0.05, 8.508], [3.682, 5.298, 7.878], [0.218, 3.483, 5.103], [10.279, 6.094, 5.414], [7.656, 1.917, 5.177], [4.553, 5.572, 10.976], [1.092, 7.478, 12.238], [8.028, 2.701, 9.729], [3.243, 2.526, 10.4], [0.621, 7.326, 6.037], [4.097, 5.434, 9.423], [4.551, 4.117, 11.67], [5.165, 9.869, 9.953], [8.345, 7.148, 10.605], [2.228, 7.192, 5.826], [1.094, 9.052, 11.768], [4.264, 2.882, 5.987], [7.805, 0.562, 6.041], [8.265, 0.832, 7.586], [9.369, 0.439, 11.406], [5.527, 3.072, 9.442], [7.278, 5.088, 9.114], [6.435, 10.212, 6.037], [4.238, 3.925, 7.245], [1.868, 6.303, 11.393], [4.31, 6.599, 7.125], [1.334, 6.476, 9.858], [3.308, 7.849, 6.835], [1.877, 3.246, 10.969], [1.159, 7.802, 8.936], [9.825, 0.772, 9.876], [7.058, 3.302, 5.725], [7.902, 8.688, 10.277], [3.463, 6.575, 11.632], [5.545, 3.432, 5.108], [0.199, 7.421, 7.621], [8.926, 1.885, 12.089], [9.775, 7.256, 19.391], [4.887, 1.407, 16.884], [4.141, 3.793, 21.371], [0.259, 3.796, 22.846], [5.58, 9.065, 18.745], [3.098, 0.414, 17.223], [5.557, 5.548, 20.888], [3.027, 5.543, 21.083], [2.701, 0.292, 22.894], [6.463, 9.518, 16.827], [6.805, 2.042, 22.472], [5.546, 5.584, 18.67], [8.278, 5.544, 21.083], [6.806, 9.042, 22.472], [3.851, 5.964, 17.322], [9.76, 1.831, 17.135], [2.906, 3.814, 14.831], [7.95, 7.292, 22.895], [5.51, 3.796, 22.843], [5.554, 2.046, 20.886], [8.16, 3.916, 17.683], [1.556, 9.041, 22.473], [8.222, 0.344, 15.536], [9.593, 3.66, 19.164], [1.556, 5.542, 22.474], [4.142, 7.294, 21.373], [9.67, 0.329, 19.257], [9.238, 8.91, 17.421], [1.556, 2.042, 22.471], [0.26, 0.296, 22.845], [4.373, 1.788, 13.111], [9.393, 3.793, 21.371], [9.392, 7.295, 21.372], [0.259, 7.298, 22.848], [0.305, 2.047, 20.888], [2.37, 2.24, 17.713], [6.881, 0.234, 19.043], [9.04, 2.173, 15.112], [0.414, 5.672, 18.688], [3.028, 9.042, 21.083], [1.653, 7.389, 18.373], [8.375, 0.224, 17.643], [7.951, 0.292, 22.894], [4.267, 3.692, 19.098], [2.682, 5.501, 15.753], [6.853, 2.199, 14.362], [2.7, 7.29, 22.896], [3.027, 2.045, 21.082], [6.721, 3.792, 19.107], [8.277, 9.044, 21.083], [6.196, 0.688, 15.518], [2.702, 3.792, 22.897], [7.226, 2.06, 17.204], [9.391, 0.294, 21.37], [4.293, 0.338, 19.168], [5.744, 1.986, 18.757], [2.786, 0.554, 15.276], [4.141, 0.294, 21.37], [5.509, 0.298, 22.844], [0.307, 5.548, 20.889], [8.278, 2.044, 21.082], [5.509, 7.296, 22.847], [0.258, 8.912, 18.788], [0.306, 9.046, 20.887], [3.903, 8.819, 17.293], [6.677, 7.375, 18.572], [6.806, 5.542, 22.473], [5.556, 9.046, 20.889], [4.281, 7.348, 19.31], [1.447, 10.487, 18.281], [7.952, 3.792, 22.896], [0.529, 2.07, 18.718], [5.839, 2.403, 13.245], [2.296, 9.789, 12.604], [9.806, 5.46, 15.989], [8.975, 4.024, 15.727], [3.237, 7.371, 18.127], [4.13, 10.338, 12.495], [6.763, 5.302, 17.104], [9.154, 6.702, 15.345], [2.865, 3.433, 18.554], [2.221, 2.127, 14.073], [6.427, 2.642, 11.834], [0.88, 5.404, 16.502], [7.879, 7.216, 16.638], [6.288, 7.202, 15.353], [1.549, 4.007, 19.021], [3.236, 7.105, 14.775], [5.236, 9.818, 14.203], [0.324, 2.046, 14.536], [8.216, 4.577, 11.529], [4.724, 8.207, 15.435]]}, "structure_after_r2SCAN": {"cell_angstrom": [10.5, 10.5, 28.0], "elements": "O Si Si O O Si Si O O Si O O Si O O O O O Si O O O O O O O O O Si O O Si O O O Si Si O O O Si O O O Si O O Si O O Si Si Si O Si O O O O Si O O Si Si Si O Si Si O O O O O O Hf O Hf Hf O O O O Hf Hf O Hf O O O O O O Hf Hf O O Hf Hf O O Hf O O Hf Hf O O O O Hf Hf O O Hf O O Hf O O O O O Hf O O Hf O Hf O Hf O O O O Hf O O O Hf O O O O Hf Be O Be O Be Zr O O Be Zr O O Zr O O O O O O Zr", "tags": "01110100000101101000111101010101000000001111011110100011100101011101100111221122212122111222121122112212222111121121112212121211122222121122112111111111111111111111", "positions_angstrom": [[0.079, 10.281, 7.455], [7.707, 2.858, 11.399], [7.362, 5.673, 10.66], [0.98, 3.486, 9.604], [1.404, 2.57, 7.252], [6.768, 3.41, 8.85], [5.028, 10.358, 6.82], [2.867, 2.865, 5.141], [10.083, 4.404, 7.475], [9.795, 4.608, 5.864], [2.537, 8.238, 8.224], [8.379, 4.991, 17.495], [1.362, 2.436, 5.63], [7.894, 9.84, 11.243], [5.04, 0.66, 10.821], [9.0, 10.304, 5.296], [10.134, 9.88, 12.196], [5.268, 10.115, 8.399], [1.043, 3.939, 8.051], [8.203, 4.44, 5.512], [8.662, 9.105, 8.902], [5.932, 6.114, 11.264], [1.054, 2.142, 12.143], [0.81, 8.912, 10.049], [4.459, 1.349, 6.516], [6.21, 8.575, 10.009], [0.972, 0.906, 5.24], [3.855, 9.041, 10.666], [0.024, 10.211, 5.818], [1.567, 4.651, 11.767], [4.045, 9.175, 6.287], [4.687, 2.54, 10.82], [6.815, 3.069, 7.296], [0.403, 8.743, 5.297], [2.076, 5.134, 7.657], [9.358, 0.05, 8.508], [3.682, 5.298, 7.878], [0.218, 3.483, 5.103], [10.279, 6.094, 5.414], [7.656, 1.917, 5.177], [4.458, 5.516, 10.999], [0.979, 7.431, 12.203], [7.8, 2.579, 9.808], [3.066, 2.311, 10.645], [0.621, 7.326, 6.037], [4.071, 5.43, 9.425], [4.418, 4.03, 11.599], [5.079, 9.736, 9.911], [8.236, 7.054, 10.554], [2.228, 7.192, 5.826], [0.88, 8.981, 11.692], [4.264, 2.882, 5.987], [7.805, 0.562, 6.041], [8.265, 0.832, 7.586], [9.154, 0.356, 11.38], [5.338, 2.901, 9.39], [7.086, 4.982, 9.192], [6.435, 10.212, 6.037], [4.238, 3.925, 7.245], [1.766, 6.221, 11.413], [4.31, 6.599, 7.125], [1.328, 6.435, 9.853], [3.308, 7.849, 6.835], [1.678, 3.141, 11.054], [1.16, 7.758, 8.922], [9.743, 0.756, 9.908], [7.058, 3.302, 5.725], [7.794, 8.596, 10.175], [3.354, 6.479, 11.688], [5.545, 3.432, 5.108], [0.199, 7.421, 7.621], [8.647, 1.734, 12.14], [8.879, 6.565, 19.282], [3.99, 1.04, 16.869], [3.207, 3.088, 21.268], [-0.675, 3.091, 22.743], [4.683, 8.38, 18.638], [2.31, -0.238, 17.218], [4.622, 4.843, 20.785], [2.092, 4.838, 20.98], [1.767, -0.413, 22.791], [5.327, 9.139, 16.713], [5.87, 1.337, 22.369], [4.644, 4.911, 18.548], [7.344, 4.838, 20.98], [5.871, 8.337, 22.369], [2.943, 5.208, 17.274], [8.966, 0.96, 17.036], [2.15, 3.086, 14.81], [7.016, 6.587, 22.792], [4.576, 3.091, 22.74], [4.62, 1.341, 20.783], [7.283, 3.256, 17.56], [0.622, 8.336, 22.37], [7.307, -0.304, 15.441], [8.655, 2.875, 19.044], [0.621, 4.837, 22.371], [3.208, 6.588, 21.27], [8.762, -0.409, 19.154], [8.284, 8.184, 17.288], [0.621, 1.337, 22.368], [-0.675, -0.409, 22.742], [4.183, 1.36, 13.391], [8.458, 3.088, 21.268], [8.457, 6.59, 21.269], [-0.675, 6.593, 22.745], [-0.63, 1.342, 20.785], [1.448, 1.533, 17.639], [5.992, -0.466, 18.98], [8.446, 1.384, 15.1], [-0.418, 5.02, 18.588], [2.094, 8.337, 20.98], [0.775, 6.72, 18.313], [7.433, -0.496, 17.517], [7.017, -0.413, 22.791], [3.347, 2.995, 19.036], [1.901, 4.851, 15.625], [6.444, 1.792, 14.439], [1.766, 6.585, 22.793], [2.093, 1.34, 20.979], [5.827, 3.166, 18.995], [7.343, 8.339, 20.98], [5.296, 0.348, 15.417], [1.767, 3.087, 22.794], [6.399, 1.385, 17.169], [8.457, -0.411, 21.267], [3.4, -0.348, 19.049], [4.895, 1.345, 18.692], [2.391, -0.219, 15.21], [3.206, -0.411, 21.268], [4.575, -0.408, 22.741], [-0.628, 4.843, 20.786], [7.343, 1.339, 20.979], [4.574, 6.591, 22.744], [-0.667, 8.233, 18.684], [-0.628, 8.341, 20.784], [2.993, 8.092, 17.216], [5.785, 6.722, 18.396], [5.872, 4.837, 22.37], [4.622, 8.341, 20.786], [3.394, 6.648, 19.21], [0.585, 9.75, 18.139], [7.017, 3.087, 22.793], [-0.37, 1.341, 18.644], [5.561, 2.099, 13.298], [2.016, 9.886, 12.454], [9.04, 4.726, 15.909], [8.388, 3.236, 15.725], [2.356, 6.708, 18.014], [3.953, 10.079, 12.398], [5.893, 4.622, 16.954], [8.291, 5.883, 15.182], [1.954, 2.75, 18.451], [1.604, 1.384, 13.992], [6.167, 2.493, 11.905], [0.103, 4.798, 16.386], [7.055, 6.465, 16.486], [5.408, 6.713, 15.335], [0.63, 3.315, 18.926], [2.484, 6.506, 14.731], [4.74, 9.261, 14.029], [-0.236, 1.112, 14.47], [8.004, 4.455, 11.592], [3.886, 7.797, 15.296]]}, "run_times": ["melt and quench of 2 cells with the learned potential PET-MAD, 64 runs (164 atoms): 2,131 to 5,766 s each on 4 vCPUs (AMD EPYC, Intel Xeon).", "r²SCAN relaxation, 128 runs (164 atoms): 101 to 643 s each on 16 vCPUs (AMD EPYC, Intel Xeon).", "HSE06 single point, 4 runs (164 atoms): 531 to 794 s each on 16 vCPUs (AMD EPYC, Intel Xeon)."]}